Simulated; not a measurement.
{"formula": "KPu2SnBr8", "space_group": "P2/m", "property": "band gap", "method": {"name": "HSE06, without phonons or spin–orbit coupling", "program": "dft", "known_error": "We have no test on such magnets, and in our tests on four magnetic dioxides of actinides HSE06 missed the measured gap by 0.3 eV on average."}, "notes": ["HSE06 with spin–orbit coupling isn't set up here for magnets.", "Spin–orbit coupling, which is left out, splits a partly filled f shell, and may change this gap markedly.", "Coordinates of k are in the reciprocal axes of the conventional cell.", "The remaining notes are on the crystal's structure and ground state.", "A partly filled 5f shell has several states in r²SCAN, and a calculation can end in one that is up to 0.1 eV per atom above the lowest, with another gap and another ranking of the magnetic orders. In our tests, r²SCAN's volumes for metals with moments on plutonium ran from 6% too small to 10% too large.", "The ground state's moments on plutonium are the spins alone, without the orbital moments that spin–orbit coupling brings. The real moments on plutonium, and their order, may be quite different, and in many such metals they vanish.", "Without a U, r²SCAN+rVV10 can turn an insulating oxide or halide with moments into a metal.", "r²SCAN+rVV10 can give a metal moments that are too large, or that the real one lacks, and can choose the wrong order."], "caution": "The crystal's structure or ground state is in some doubt; see the notes after the results.", "structure": {"cell": {"a": 6.8, "b": 9.002, "c": 7.031, "beta": 91.14}, "sites": [["K", "1a", 0, 0, 0], ["Pu", "2l", 0.5, 0.2509, 0.5], ["Sn", "1b", 0, 0.5, 0], ["Br", "2m", 0.2598, 0, 0.6285], ["Br", "2n", 0.2514, 0.5, 0.6452], ["Br", "4o", 0.2623, 0.2667, 0.1516]], "relaxed_in": "r²SCAN+rVV10", "starting_structure": "a calculated one from the Alexandria database"}, "values": {"band_gap_eV": 0.1, "gap_type": "direct", "valence_top_at": "zone-boundary point k = (0, 0.5, 0.5)", "conduction_bottom_at": "zone-boundary point k = (0, 0.5, 0.5)", "least_direct_gap_eV": 0.1, "band_gap_with_spin_orbit_eV": null}, "ground_state": {"method": "r²SCAN+rVV10", "program": "dft", "energy_above_hull_meV_per_atom": 119, "band_gap_eV": 0.0, "band_gap_with_spin_orbit_eV": 0.0, "magnetic_order": "ferromagnetic", "kind_of_order_is_decided_in_this_method": false}, "notes_on_the_results": {"notes": ["Both edges belong to the majority spin.", "The valence bands are as high at the zone-boundary point k = (0.5, 0.5, 0), to within 0.01 eV.", "The remaining notes are on the crystal's structure and ground state.", "The magnetic order is undecided, since the lowest states are too close to rank with confidence.", "The ground state's Fermi level lies about 0.1 eV above a gap of about 0.4 eV, with 1 electron between them for every 12 atoms. DFT can miss strong correlation in the 5f bands of plutonium, so the real states at the Fermi level may be quite different.", "Spin–orbit coupling takes the ground state's density of states at the Fermi level from 0.46 to 0.75 per eV per atom. So large a change may come from a sharp peak, and is then unreliable."]}, "run_times": {"this_property": ["HSE06 single point with band energies, 3 runs (12 atoms, 32 k-points, spin-polarised): from 4.2 min (bands at 5 k-points) to 24 min (bands at 6 k-points) on 32 vCPUs (AMD EPYC), summing to 33 min.", "PBEsol+U single point, 2 runs (12 atoms, 8 k-points, spin-polarised): 8 to 23 s each on 4 vCPUs (AMD EPYC).", "PBEsol+U search for the lowest filling of the orbitals (12 atoms, 8 k-points, spin-polarised, light settings): 97 s on 4 vCPUs (AMD EPYC).", "Together these used 18 vCPU-hours."]}}